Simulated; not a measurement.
{"formula": "TiNb5C5", "space_group": "C2/m", "property": "Bader charges", "method": {"name": "r²SCAN, with Bader's analysis of the density", "program": "our DFT code", "known_error": "In our tests on over 100 crystals, our DFT code's and VASP's mean charges of an element differed by 0.01 e in the median, and by about 0.3 e at most, in perchlorates, where our DFT code's match a calculation with all the electrons."}, "notes": ["Sites are numbered by element in the order of the structure's list, and are given only where an element's atoms differ by 0.05 e or more.", "A Bader charge is not an oxidation state: in a salt it's usually smaller, and in an alloy it also counts how the atoms share the space.", "Our own script averages the atoms' charges, and gives any maximum of the density on a bond between two like atoms of a non-metal or metalloid to those atoms.", "Electrons between the atoms, as in an electride, count as an atom's unless the density has a maximum there."], "structure": {"cell": {"a": 9.891, "b": 4.473, "c": 6.256, "beta": 108.84}, "sites": [["Ti", "2a", 0, 0, 0], ["Nb", "2c", 0, 0, 0.5], ["Nb", "4i", 0.3269, 0, 0.6708], ["Nb", "4i", 0.3297, 0, 0.1607], ["C", "2b", 0, 0.5, 0], ["C", "4i", 0.164, 0, 0.331], ["C", "4i", 0.1671, 0, 0.8362]], "relaxed_in": "r²SCAN", "starting_structure": "a calculated one from the Alexandria database"}, "values": {"mean_charges_e": {"Ti": 1.78, "Nb": 1.51, "C": -1.87}, "charges_of_unlike_sites_e": {"Nb1": 1.18, "Nb2": 1.61, "Nb3": 1.58, "C1": -1.87, "C2": -1.9, "C3": -1.84}, "mean_basin_volumes_Å3": {"Ti": 8.0, "Nb": 12.8, "C": 11.8}}, "ground_state": {"method": "r²SCAN", "program": "our DFT code", "energy_above_hull_meV_per_atom": 29, "magnetic_order": "none"}, "run_times": {"this_property": ["Our DFT code, r²SCAN single point with Bader charges (11 atoms, 784 k-points): 13 s on 16 vCPUs (AMD EPYC)."]}}